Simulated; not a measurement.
{"defect": "interstitial C", "place": "0.9 Å into the 4H-SiC from interface 2, 4H-SiC(11-20) under nitrided SiO₂", "stack": "nitrided SiO₂ on 4H-SiC(11-20)", "series": ["interstitial C in a stack of nitrided SiO₂ on 4H-SiC(11-20), by its depth at interface 2, 4H-SiC(11-20) under nitrided SiO₂"], "model": "The clean cell has 251 atoms and is 10.7 × 10.1 Å in the plane. It repeats 15 Å of 4H-SiC and 12 Å of amorphous SiO₂, with no vacuum. In the plane the 4H-SiC has r²SCAN's lattice constant (a = 3.078 Å). The film is one small, fully bonded network of about 2.3 g/cm³, which stands in for the glass. Each face has seven Si–O and one C–Si bonds to the film, with six threefold N atoms in place of C. The cell is one of 48 networks that were annealed by switching bonds under a model of springs, with four H atoms on chosen sorts of site. The learned potential PET-MAD relaxed the lowest, and r²SCAN chose among eight for a low energy, a clean gap, a small field in the channel and a usual density. The cell was aged until 47 anneals and pushes with PET-MAD proposed nothing that r²SCAN put 0.01 eV lower. r²SCAN then relaxed its atoms and its period. A real interface has many local structures, and this is only one.", "method": "Plane-wave PAW DFT in our DFT code, with waves that fade out about a cutoff of 510 eV and end at 561, the one k-point (¼, ¼, ¼) and 0.01 eV of Gaussian smearing. The meta-GGA r²SCAN and the screened hybrid HSE06 each relaxed all the atoms, at a fixed lattice. The learned potential PET-MAD, which knows no charge, relaxed 72 starts near this site and proposed 32 forms. Rough neutral single points, and then the relaxed states' orbitals, suggested which charges could be stable with the Fermi level between about -0.3 and 3.4 eV on HSE06's scale below. No charge past ±4 was tried, nor past ±2 in a cell that differs from the clean one only by an O atom or an added H. r²SCAN relaxed the likeliest forms, and some that were built by rule, with the charge +4, +3, +2, +1, 0, −1 or −2. In each charge that it held, it also relaxed any new form among the lowest two that another learned potential found from those forms and 32 or more distortions. That search had two rounds, whose starts and forms are counted together, repeats included. The second had more and other distortions, and handed up to twice as many forms to r²SCAN. Where the added atom had taken a like atom's site, the atoms were numbered anew so that the interstitial comes last, if that centred the model of the images better or let a lower form at the same place count. HSE06 relaxed the lowest of them and further starts, with the charge +2, +1, 0, −1 or −2. Each charge's lowest state was then solved again, in every functional, with a free spin and a search for lower electronic states. A charge counts only if it stays at the defect. Its periodic images are removed by this study's own solution of Komsa and Pasquarello's model, with a Gaussian charge and a fitted dipole between layers of calculated permittivity, lined up at the far atoms. As a check, HSE06 relaxed each state again in a cell of twice the area, without that search. A layer's band edges are calculated apart, in the same functional on a k-mesh, and lined up by the potential at its inner atoms. They are the bulk material's, and lack a thin layer's confinement, though a monolayer's are those of the lone sheet. A crystal's have r²SCAN's shift from spin–orbit coupling, which nothing else has, and a glass's lie in the tails of its bands. No energy has vibrations or temperature.", "known_errors": "Against 10 measured levels of dangling bonds at Si and SiC under SiO₂, HSE06 was 0.58 eV off on average (28% of the gap). That failed our check, as it did no better between like cases than predicting no change. On Si its +1/0 levels were on average 0.31 eV too low (28%), and its 0/−1 levels 0.13 eV too high (12%). On SiC those of a C adatom over a second-layer C, which may not be the measured centre, were 2.01 eV too high (62%). On the hollow site, which was tried afterwards, its +1/0 level was 0.43 eV too low (13%), and its 0/−1 level 0.92 eV too high (28%). Against 46 measured levels of main-group defects in bulk crystals, placed in the middle of such stacks' channels, HSE06 gave a value for 43, and was 0.13 eV off on average (7% of the gap). That missed our marks, but beat predicting no change between like cases. Against 24 measured levels of transition metals placed likewise, HSE06 was 0.18 eV off on average (13% of the gap). That passed our check. Against 9 measured levels in insulators, which are less surely assigned, HSE06 gave a value for 7, and was 0.54 eV off on average (8% of the insulator's calculated gap), mostly too low. That missed our marks, but beat predicting no change between like cases. Against 36 measured valence offsets at insulators, HSE06 was 0.73 eV off on average (36% of their size), mostly too low. That missed our marks, but beat predicting no change between like cases. HSE06's isotropic hyperfine couplings were a median of 22% from 9 measured ones. That missed our marks, but beat predicting no change between like cases. A 4×4 k-mesh moved r²SCAN's formation energies of seven defects by up to 0.03 eV (about 1%) in a stack on Si that is 12 Å wide, and a Si vacancy's by 0.18 eV (about 5%) in one of 11 Å. The search for forms had one round unless the method says two, and it can miss a lower one, above all in a glass. After one round, a harder search put some charge over 0.1 eV lower in r²SCAN in 18 of 70 random defects, by 0.55 eV on average (19% of those formation energies) and up to 1.3. After two, a third round did so in 8 of 50 others, by 0.47 eV on average (23% of those formation energies) and up to 1.0. A state with fewer than two unpaired electrons had our DFT code's light search for lower electronic states, and its standard one lowered none of 180 such states. In 139 defects, VASP's r²SCAN levels on the same structures differed by 0.02 eV on average (0.8% of the first layer's HSE06 gap).", "notes": ["In charge +2 it lies 3.8 Å into the 4H-SiC from interface 2, 4H-SiC(11-20) under nitrided SiO₂.", "At a level outside the gap of 4H-SiC, one of the two charges would in time give its carrier to those bands. It stays at the defect here, since this thin cell's gap is wider or its own atoms hold it."], "conventions": "Edges, levels and orbitals count from each functional's own valence edge of 4H-SiC, where that layer comes nearest to the defect. A formation energy has the Fermi level there, and exchanges atoms with graphite. A solid element has its r²SCAN structure, a dense k-mesh, and no spin unless it's Cr, Mn, Fe, Co or Ni. Atoms keep their numbers in the clean stack. The near atoms' places count from the defect's centre, with z across the layers. Each is at its periodic image nearest that, so a bond may cross the cell's edge. An IAO charge is an atom's charge in our DFT code's intrinsic atomic orbitals. A distortion includes any shift of whole layers against each other, which so small a cell can exaggerate.", "band_edges_eV": {"HSE06": {"4H-SiC": {"valence": 0.0, "conduction": 3.13}, "amorphous SiO₂": {"valence": -2.6, "conduction": 4.88}}, "HISS": {"4H-SiC": {"valence": 0.0, "conduction": 3.67}, "amorphous SiO₂": {"valence": -2.97, "conduction": 5.57}}, "TASK": {"4H-SiC": {"valence": 0.0, "conduction": 2.96}, "amorphous SiO₂": {"valence": -2.42, "conduction": 6.07}}, "r²SCAN": {"4H-SiC": {"valence": 0.0, "conduction": 2.6}, "amorphous SiO₂": {"valence": -2.16, "conduction": 4.2}}, "G₀W₀ from HSE06, in the bulk crystal, on HSE06's scale, with no like correction to the defect's levels": {"known_error": "G₀W₀'s edges aren't shown to be better than the hybrids'. It has no vertex terms or vibrations, its gap of Si is 1.41 eV, or 26% over the 1.12 measured at room temperature, and a start from r²SCAN made seven crystals' gaps 6 to 15% narrower.", "4H-SiC": {"valence": -0.68, "conduction": 3.01}}}, "lowest held charges as the Fermi level rises through the gap of 4H-SiC": {"HSE06": ["+1", "0", "−2"], "HISS": ["+1", "0", "−2"], "TASK": ["+1", "0", "−2"], "r²SCAN": ["+1", "0", "−2"]}, "charge_transition_levels": [{"charges": "+2/+1", "eV": {"HSE06": -0.25, "HISS": -0.09, "TASK": -0.45, "r²SCAN": -0.51}, "against 4H-SiC": {"under the valence edge": ["HSE06", "HISS", "TASK", "r²SCAN"]}, "in_HSE06": {"both_charges_can_be_the_lowest": true, "mass_weighted_distortion_angstrom_root_u": 18.7, "note": "The two charges differ in their bonds, so the distortion and any relaxation energy include that rebonding, which may have a barrier.", "from the edges of 4H-SiC, eV": {"over_valence": -0.25, "under_conduction": 3.38}, "from the edges of amorphous SiO₂, eV": {"over_valence": 2.35, "under_conduction": 5.12}, "at the fixed atoms of charge +2": {"vertical_level_eV": 1.43, "relaxation_energy_eV": 1.68}, "eV in a cell of twice the area": -0.28}}, {"charges": "+1/0", "eV": {"HSE06": 1.1, "HISS": 1.34, "TASK": 0.88, "r²SCAN": 0.79}, "against 4H-SiC": {"in the gap": ["HSE06", "HISS", "TASK", "r²SCAN"]}, "in_HSE06": {"both_charges_can_be_the_lowest": true, "mass_weighted_distortion_angstrom_root_u": 1.8, "from the edges of 4H-SiC, eV": {"over_valence": 1.1, "under_conduction": 2.03}, "from the edges of amorphous SiO₂, eV": {"over_valence": 3.7, "under_conduction": 3.77}, "at the fixed atoms of charge +1": {"vertical_level_eV": 1.76, "relaxation_energy_eV": 0.65}, "at the fixed atoms of charge 0": {"vertical_level_eV": 0.42, "relaxation_energy_eV": 0.68}, "eV in a cell of twice the area": 1.09}}, {"charges": "0/−1", "eV": {"HSE06": 2.72, "HISS": 3.14, "TASK": 2.41, "r²SCAN": 2.18}, "against 4H-SiC": {"in the gap": ["HSE06", "HISS", "TASK", "r²SCAN"]}, "in_HSE06": {"both_charges_can_be_the_lowest": false, "mass_weighted_distortion_angstrom_root_u": 7.9, "that without the shift of the whole 4H-SiC against the rest": 6.3, "note": "The two charges differ in their bonds, so the distortion and any relaxation energy include that rebonding, which may have a barrier.", "from the edges of 4H-SiC, eV": {"over_valence": 2.72, "under_conduction": 0.41}, "from the edges of amorphous SiO₂, eV": {"over_valence": 5.32, "under_conduction": 2.15}, "at the fixed atoms of charge 0": {"vertical_level_eV": 3.59}, "at the fixed atoms of charge −1": {"vertical_level_eV": 0.82, "relaxation_energy_eV": 1.91}, "eV in a cell of twice the area": 2.89}}, {"charges": "0/−2", "eV": {"HSE06": 2.56, "HISS": 2.99, "TASK": 2.21, "r²SCAN": 2.09}, "against 4H-SiC": {"in the gap": ["HSE06", "HISS", "TASK", "r²SCAN"]}, "in_HSE06": {"both_charges_can_be_the_lowest": true, "mass_weighted_distortion_angstrom_root_u": 8.8, "that without the shift of the whole 4H-SiC against the rest": 7.5, "note": "The two charges differ in their bonds, so the distortion and any relaxation energy include that rebonding, which may have a barrier.", "from the edges of 4H-SiC, eV": {"over_valence": 2.56, "under_conduction": 0.58}, "from the edges of amorphous SiO₂, eV": {"over_valence": 5.15, "under_conduction": 2.32}, "eV in a cell of twice the area": 2.65}}, {"charges": "−1/−2", "eV": {"HSE06": 2.39, "HISS": 2.85, "TASK": 2.02, "r²SCAN": 1.99}, "against 4H-SiC": {"in the gap": ["HSE06", "HISS", "TASK", "r²SCAN"]}, "in_HSE06": {"both_charges_can_be_the_lowest": false, "mass_weighted_distortion_angstrom_root_u": 2.1, "from the edges of 4H-SiC, eV": {"over_valence": 2.39, "under_conduction": 0.74}, "from the edges of amorphous SiO₂, eV": {"over_valence": 4.99, "under_conduction": 2.48}, "at the fixed atoms of charge −1": {"vertical_level_eV": 3.48, "relaxation_energy_eV": 1.09}, "at the fixed atoms of charge −2": {"vertical_level_eV": 1.56, "relaxation_energy_eV": 0.83}, "eV in a cell of twice the area": 2.41}}], "U = E(q+1) + E(q−1) − 2E(q), in eV, by q": {"+1": {"HSE06": 1.35, "HISS": 1.43, "TASK": 1.33, "r²SCAN": 1.3}, "0": {"HSE06": 1.62, "HISS": 1.8, "TASK": 1.53, "r²SCAN": 1.4}, "−1": {"HSE06": -0.33, "HISS": -0.29, "TASK": -0.39, "r²SCAN": -0.2}}, "charge_states": [{"charge": "+2", "formation_energy_eV": {"HSE06": 4.0, "HISS": 3.64, "r²SCAN": 4.56}, "in_HSE06": {"net_spin_moment_mu_B": 0, "atoms": [{"atom": "C252", "bonds_angstrom": {"C34": 1.257, "Si49": 1.867, "Si17": 1.936}, "bond_angles_degrees": [105.7, 116.6, 137.7], "iao_charge": -0.31}, {"atom": "Si17", "bonds_angstrom": {"N2": 1.718, "C22": 1.825, "C18": 1.83, "C252": 1.936}, "bond_angles_degrees": [92.9, 94.7, 108.1, 116.1, 118.3, 118.8], "iao_charge": 1.24, "iao_charge_in_the_clean_stack": 1.17}, {"atom": "C34", "bonds_angstrom": {"C252": 1.257, "Si43": 1.895, "Si33": 1.898}, "bond_angles_degrees": [110.3, 113.2, 136.3], "iao_charge": -0.29, "iao_charge_in_the_clean_stack": -1.07}, {"atom": "Si49", "bonds_angstrom": {"C54": 1.839, "C66": 1.842, "C50": 1.847, "C252": 1.867}, "bond_angles_degrees": [94.5, 95.6, 112.5, 115.2, 115.8, 118.6], "iao_charge": 1.11, "iao_charge_in_the_clean_stack": 1.05}], "new_bonds_angstrom": {"Si17–C252": 1.94, "C34–C252": 1.26, "Si49–C252": 1.87}, "broken_bonds_angstrom": {"Si17–C34": 2.58, "C34–Si49": 2.68}, "largest_move_of_a_host_atom_angstrom": {"within 5 Å": 0.64, "beyond": 0.09}, "localised_orbitals": [{"eV": 1.28, "spin": "both", "filling": 0.0, "share_on_the_near_atoms": 0.8, "largest_shares": {"C252": 0.41, "C34": 0.12}}, {"eV": 1.43, "spin": "both", "filling": 0.0, "share_on_the_near_atoms": 0.79, "largest_shares": {"C34": 0.42, "C252": 0.13}}], "included_correction_for_periodic_images_eV": 0.27, "near_atoms_angstrom": {"N4": [-0.03, -0.44, 0.01], "Si13": [1.54, 0.35, -0.21], "Si25": [-0.99, 0.31, 1.3], "Si3": [-0.04, -2.18, -0.17], "O226": [2.05, -0.13, -1.65], "C26": [-1.04, 2.2, 1.22], "C14": [1.63, 2.22, -0.21], "C24": [2.53, -0.3, 1.25], "C36": [-0.15, -0.28, 2.86], "O250": [-1.48, 1.95, -1.66], "H163": [1.09, 2.56, -1.1], "C18": [-2.77, -0.27, 1.28], "Si27": [0.72, 2.87, 1.29], "C22": [-1.03, -2.84, 1.29], "Si45": [1.64, 0.33, 2.83], "Si191": [-2.02, 0.64, -2.54], "Si17": [-2.68, -2.08, 1.07], "N2": [-3.8, -2.84, 0.01], "C252": [-3.21, -2.48, 2.89], "C50": [-2.8, -0.23, 4.42], "C54": [-0.99, -2.83, 4.42], "Si49": [-2.64, -2.06, 4.62], "C34": [-4.23, -3.21, 2.8], "Si43": [4.86, -2.16, 2.8], "Si33": [-3.82, 5.01, 2.8], "C66": [-3.71, -2.82, 5.92]}}, "change of HSE06's formation energy in a cell of twice the area, eV": -0.08, "higher_forms_without_the_electronic_search": {"r²SCAN": [{"eV_higher": 0.07, "net_spin_moment_mu_B": 0, "new_bonds_angstrom": {"C34–C252": 1.26, "Si43–C252": 1.87, "Si49–C252": 1.89}, "broken_bonds_angstrom": {"C34–Si43": 2.63, "C34–Si49": 2.63}}, {"eV_higher": 0.18, "net_spin_moment_mu_B": 0, "new_bonds_angstrom": {"Si35–C252": 1.89, "C36–C252": 1.26, "Si57–C252": 1.9}, "broken_bonds_angstrom": {"Si35–C36": 2.7, "C36–Si57": 2.62}}, {"eV_higher": 1.9, "net_spin_moment_mu_B": 0, "new_bonds_angstrom": {"C18–C252": 1.55, "Si25–C252": 2.05, "Si35–C252": 2.09, "C36–C252": 1.5}}]}}, {"charge": "+1", "formation_energy_eV": {"HSE06": 3.75, "HISS": 3.56, "r²SCAN": 4.05}, "in_HSE06": {"net_spin_moment_mu_B": 1, "atoms": [{"atom": "C252", "bonds_angstrom": {"N4": 1.215, "Si25": 1.894, "Si13": 1.9}, "bond_angles_degrees": [111.0, 120.9, 125.1], "iao_charge": -0.22}, {"atom": "N4", "bonds_angstrom": {"C252": 1.215, "Si3": 1.703}, "bond_angles_degrees": [126.1], "iao_charge": -0.33, "iao_charge_in_the_clean_stack": -1.07}, {"atom": "Si13", "bonds_angstrom": {"O226": 1.595, "C14": 1.802, "C24": 1.834, "C252": 1.9}, "bond_angles_degrees": [100.2, 102.5, 104.7, 112.5, 115.2, 118.8], "iao_charge": 1.34, "iao_charge_in_the_clean_stack": 1.4}, {"atom": "Si25", "bonds_angstrom": {"C18": 1.843, "C26": 1.845, "C36": 1.845, "C252": 1.894}, "bond_angles_degrees": [96.9, 99.9, 112.4, 112.6, 115.3, 117.3], "iao_charge": 1.07, "iao_charge_in_the_clean_stack": 1.17}], "new_bonds_angstrom": {"N4–C252": 1.22, "Si13–C252": 1.9, "Si25–C252": 1.89}, "broken_bonds_angstrom": {"N4–Si13": 2.6, "N4–Si25": 2.73}, "largest_move_of_a_host_atom_angstrom": {"within 5 Å": 0.91, "beyond": 0.4}, "hirshfeld_spins": {"N4": 0.47, "C252": 0.14, "Si25": 0.08, "Si13": 0.07}, "hyperfine_couplings_MHz": [{"atom": "Si13", "isotope": "Si-29", "isotropic": -84.3, "principal_values": [-117.8, -67.7, -67.3]}, {"atom": "Si25", "isotope": "Si-29", "isotropic": -73.2, "principal_values": [-108.8, -55.5, -55.3]}, {"atom": "N4", "isotope": "N-14", "isotropic": 22.7, "principal_values": [-7.7, -3.6, 79.4]}, {"atom": "C252", "isotope": "C-13", "isotropic": -37.2, "principal_values": [-62.4, -47.8, -1.5]}], "localised_orbitals": [{"eV": 1.41, "spin": "down", "filling": 0.0, "share_on_the_near_atoms": 0.88, "largest_shares": {"N4": 0.42, "C252": 0.15, "Si25": 0.08, "Si13": 0.07}}, {"eV": 2.29, "spin": "up", "filling": 0.0, "share_on_the_near_atoms": 0.88, "largest_shares": {"C252": 0.43, "N4": 0.21}}, {"eV": 2.45, "spin": "down", "filling": 0.0, "share_on_the_near_atoms": 0.87, "largest_shares": {"C252": 0.41, "N4": 0.23}}], "included_correction_for_periodic_images_eV": 0.07, "near_atoms_angstrom": {"C252": [-0.02, 0.02, 0.03], "N4": [-0.27, -0.93, -0.69], "Si13": [1.79, 0.56, -0.16], "Si25": [-1.13, 0.44, 1.5], "Si3": [-0.14, -2.57, -0.26], "O226": [2.18, -0.04, -1.59], "C26": [-1.07, 2.28, 1.31], "C24": [2.54, -0.3, 1.28], "C36": [-0.14, -0.29, 2.87], "O250": [-1.5, 1.92, -1.6], "C14": [1.73, 2.36, -0.16], "H163": [1.2, 2.64, -1.07], "C18": [-2.81, -0.31, 1.35], "Si27": [0.73, 2.9, 1.35], "Si45": [1.64, 0.34, 2.86], "C22": [-1.09, -2.87, 1.29], "Si191": [-2.09, 0.65, -2.52]}}, "change of HSE06's formation energy in a cell of twice the area, eV": -0.11, "higher_forms_without_the_electronic_search": {"r²SCAN": [{"eV_higher": 0.39, "net_spin_moment_mu_B": 1, "new_bonds_angstrom": {"Si3–C252": 1.9, "N4–C252": 1.22, "Si25–C252": 1.93}, "broken_bonds_angstrom": {"Si3–N4": 2.59, "N4–Si25": 2.8}}, {"eV_higher": 1.0, "net_spin_moment_mu_B": 1, "new_bonds_angstrom": {"Si35–C252": 1.82, "C36–C252": 1.31, "Si57–C252": 1.84}, "broken_bonds_angstrom": {"Si35–C36": 2.66, "C36–Si57": 2.6}}, {"eV_higher": 1.04, "net_spin_moment_mu_B": 1, "new_bonds_angstrom": {"Si17–C252": 1.85, "C34–C252": 1.31, "Si49–C252": 1.81}, "broken_bonds_angstrom": {"Si17–C34": 2.57, "C34–Si49": 2.64}}, {"eV_higher": 1.1, "net_spin_moment_mu_B": 1, "new_bonds_angstrom": {"Si25–C252": 1.83, "C36–C252": 1.31, "Si57–C252": 1.82}, "broken_bonds_angstrom": {"Si25–C36": 2.58, "C36–Si57": 2.56}}, {"eV_higher": 2.98, "net_spin_moment_mu_B": 1, "new_bonds_angstrom": {"Si17–C252": 2.2, "C18–C252": 1.58, "Si25–C252": 1.94, "Si35–C252": 1.97, "C36–C252": 1.56}}]}}, {"charge": "0", "formation_energy_eV": {"HSE06": 4.86, "HISS": 4.9, "r²SCAN": 4.84}, "in_HSE06": {"net_spin_moment_mu_B": 0, "atoms": [{"atom": "C252", "bonds_angstrom": {"N4": 1.264, "Si13": 1.836, "Si25": 1.852}, "bond_angles_degrees": [104.1, 124.0, 129.0], "iao_charge": -0.33}, {"atom": "N4", "bonds_angstrom": {"C252": 1.264, "Si3": 1.642}, "bond_angles_degrees": [120.7], "iao_charge": -0.6, "iao_charge_in_the_clean_stack": -1.07}, {"atom": "Si13", "bonds_angstrom": {"O226": 1.604, "C14": 1.808, "C252": 1.836, "C24": 1.863}, "bond_angles_degrees": [100.9, 108.8, 109.1, 109.7, 110.1, 117.7], "iao_charge": 1.32, "iao_charge_in_the_clean_stack": 1.4}, {"atom": "Si25", "bonds_angstrom": {"C252": 1.852, "C18": 1.859, "C36": 1.865, "C26": 1.873}, "bond_angles_degrees": [98.1, 103.2, 111.4, 112.9, 114.3, 116.1], "iao_charge": 1.01, "iao_charge_in_the_clean_stack": 1.17}], "new_bonds_angstrom": {"N4–C252": 1.26, "Si13–C252": 1.84, "Si25–C252": 1.85}, "broken_bonds_angstrom": {"N4–Si13": 2.47, "N4–Si25": 2.82}, "largest_move_of_a_host_atom_angstrom": {"within 5 Å": 1.01, "beyond": 0.43}, "localised_orbitals": [{"eV": 0.8, "spin": "both", "filling": 1.0, "share_on_the_near_atoms": 0.88, "largest_shares": {"N4": 0.41, "C252": 0.17, "Si25": 0.07, "Si13": 0.07}}, {"eV": 3.46, "spin": "both", "filling": 0.0, "share_on_the_near_atoms": 0.73, "largest_shares": {"C252": 0.3, "N4": 0.19}}], "included_correction_for_periodic_images_eV": 0.0, "near_atoms_angstrom": {"C252": [0.0, 0.0, 0.0], "N4": [-0.07, -0.95, -0.83], "Si13": [1.73, 0.59, -0.15], "Si25": [-1.1, 0.38, 1.44], "Si3": [-0.17, -2.51, -0.31], "O226": [2.34, 0.05, -1.53], "C26": [-1.07, 2.25, 1.31], "C24": [2.53, -0.29, 1.28], "C36": [-0.15, -0.3, 2.89], "O250": [-1.53, 1.92, -1.61], "C14": [1.75, 2.4, -0.15], "H163": [1.2, 2.67, -1.05], "C18": [-2.82, -0.32, 1.36], "Si27": [0.72, 2.89, 1.35], "Si45": [1.63, 0.33, 2.86], "C22": [-1.1, -2.87, 1.28], "Si191": [-2.11, 0.64, -2.5]}}, "change of HSE06's formation energy in a cell of twice the area, eV": -0.12, "higher_forms_without_the_electronic_search": {"HSE06": [{"eV_higher": 0.71, "net_spin_moment_mu_B": 2, "new_bonds_angstrom": {"N4–C252": 1.3, "Si13–C252": 1.82, "Si25–C252": 1.82}, "broken_bonds_angstrom": {"N4–Si13": 2.65, "N4–Si25": 2.72}}], "r²SCAN": [{"eV_higher": 0.59, "net_spin_moment_mu_B": 2, "new_bonds_angstrom": {"N4–C252": 1.31, "Si13–C252": 1.82, "Si25–C252": 1.82}, "broken_bonds_angstrom": {"N4–Si13": 2.65, "N4–Si25": 2.72}}, {"eV_higher": 1.45, "net_spin_moment_mu_B": 2, "new_bonds_angstrom": {"Si35–C252": 1.78, "C36–C252": 1.37, "Si57–C252": 1.78}, "broken_bonds_angstrom": {"Si35–C36": 2.63, "C36–Si57": 2.6}}, {"eV_higher": 1.69, "net_spin_moment_mu_B": 0, "new_bonds_angstrom": {"Si35–C252": 1.77, "C36–C252": 1.34, "Si57–C252": 1.78}, "broken_bonds_angstrom": {"Si35–C36": 2.59, "C36–Si57": 2.59}}, {"eV_higher": 1.75, "net_spin_moment_mu_B": 0, "new_bonds_angstrom": {"Si25–C252": 1.79, "C36–C252": 1.35, "Si57–C252": 1.78}, "broken_bonds_angstrom": {"Si25–C36": 2.64, "C36–Si57": 2.51}}, {"eV_higher": 1.88, "net_spin_moment_mu_B": 0, "new_bonds_angstrom": {"Si17–C252": 1.88, "Si33–C252": 1.88, "C34–C252": 1.37, "Si49–C252": 1.83}, "broken_bonds_angstrom": {"Si17–C34": 2.6, "C34–Si49": 2.7}}, {"eV_higher": 1.95, "net_spin_moment_mu_B": 0, "new_bonds_angstrom": {"Si37–C252": 1.79, "C50–C252": 1.34, "Si57–C252": 1.78}, "broken_bonds_angstrom": {"Si37–C50": 2.65, "C50–Si57": 2.53}}]}}, {"charge": "−1", "formation_energy_eV": {"HSE06": 7.58, "HISS": 8.03, "r²SCAN": 7.02}, "in_HSE06": {"net_spin_moment_mu_B": 1, "atoms": [{"atom": "C252", "bonds_angstrom": {"N4": 1.389, "Si25": 1.813, "Si13": 1.819}, "bond_angles_degrees": [117.0, 120.8, 121.7], "iao_charge": -0.52}, {"atom": "N4", "bonds_angstrom": {"C252": 1.389, "Si3": 1.71, "Si191": 1.955}, "bond_angles_degrees": [93.0, 119.3, 143.8], "iao_charge": -0.77, "iao_charge_in_the_clean_stack": -1.07}, {"atom": "Si13", "bonds_angstrom": {"O226": 1.615, "C252": 1.819, "C14": 1.844, "C24": 1.852}, "bond_angles_degrees": [105.3, 108.0, 108.0, 109.2, 111.8, 114.3], "iao_charge": 1.31, "iao_charge_in_the_clean_stack": 1.4}, {"atom": "Si25", "bonds_angstrom": {"C252": 1.813, "C26": 1.873, "C18": 1.873, "C36": 1.873}, "bond_angles_degrees": [103.1, 103.3, 111.0, 112.1, 113.4, 113.5], "iao_charge": 1.04, "iao_charge_in_the_clean_stack": 1.17}], "new_bonds_angstrom": {"N4–Si191": 1.95, "N4–C252": 1.39, "Si13–C252": 1.82, "Si25–C252": 1.81}, "broken_bonds_angstrom": {"N4–Si13": 2.74, "N4–Si25": 2.79}, "largest_move_of_a_host_atom_angstrom": {"within 5 Å": 1.27, "beyond": 0.44}, "hirshfeld_spins": {"C252": 0.45, "N4": 0.13}, "hyperfine_couplings_MHz": [{"atom": "C252", "isotope": "C-13", "isotropic": 50.3, "principal_values": [-6.9, -5.7, 163.4]}, {"atom": "Si191", "isotope": "Si-29", "isotropic": -87.7, "principal_values": [-99.7, -81.9, -81.7]}, {"atom": "Si3", "isotope": "Si-29", "isotropic": -30.3, "principal_values": [-39.0, -27.1, -24.8]}, {"atom": "Si25", "isotope": "Si-29", "isotropic": 34.9, "principal_values": [33.7, 34.0, 36.8]}], "localised_orbitals": [{"eV": 0.92, "spin": "up", "filling": 1.0, "share_on_the_near_atoms": 0.85, "largest_shares": {"C252": 0.35, "N4": 0.21}}, {"eV": 1.08, "spin": "up", "filling": 1.0, "share_on_the_near_atoms": 0.87, "largest_shares": {"N4": 0.38, "C252": 0.23}}, {"eV": 1.16, "spin": "down", "filling": 1.0, "share_on_the_near_atoms": 0.86, "largest_shares": {"N4": 0.45, "C252": 0.15}}, {"eV": 3.31, "spin": "down", "filling": 0.0, "share_on_the_near_atoms": 0.8, "largest_shares": {"C252": 0.39, "N4": 0.1, "Si3": 0.06}}], "included_correction_for_periodic_images_eV": 0.09, "near_atoms_angstrom": {"C252": [-0.07, -0.03, 0.03], "N4": [-0.62, -0.7, -1.06], "Si13": [1.66, 0.51, -0.12], "Si25": [-1.11, 0.45, 1.44], "Si3": [-0.24, -2.24, -0.43], "O250": [-1.44, 1.77, -1.44], "O226": [2.26, -0.01, -1.52], "C24": [2.53, -0.24, 1.33], "C14": [1.67, 2.36, -0.14], "C26": [-1.09, 2.32, 1.35], "Si191": [-1.84, 0.26, -2.25], "C36": [-0.17, -0.23, 2.91], "H163": [1.12, 2.64, -1.04], "C18": [-2.84, -0.25, 1.36], "C22": [-1.11, -2.76, 1.23], "Si45": [1.6, 0.39, 2.86], "Si27": [0.69, 2.95, 1.34]}}, "change of HSE06's formation energy in a cell of twice the area, eV": 0.05, "higher_forms_without_the_electronic_search": {"HSE06": [{"eV_higher": 0.18, "net_spin_moment_mu_B": 1, "new_bonds_angstrom": {"N4–C252": 1.42, "Si25–C252": 1.86, "Si191–C252": 1.97}, "broken_bonds_angstrom": {"N4–Si25": 2.66}}], "r²SCAN": [{"eV_higher": 0.21, "net_spin_moment_mu_B": 1, "new_bonds_angstrom": {"N4–C252": 1.43, "Si25–C252": 1.86, "Si191–C252": 1.97}, "broken_bonds_angstrom": {"N4–Si25": 2.68}}, {"eV_higher": 0.63, "net_spin_moment_mu_B": 1, "new_bonds_angstrom": {"Si17–C252": 1.81, "C18–C252": 1.49, "Si25–C252": 1.9, "Si37–C252": 1.8}, "broken_bonds_angstrom": {"Si17–C18": 2.49, "C18–Si37": 3.01}}, {"eV_higher": 1.39, "net_spin_moment_mu_B": 1, "new_bonds_angstrom": {"Si17–C252": 1.73, "C34–C252": 1.42, "Si37–C252": 1.94}, "broken_bonds_angstrom": {"Si17–C34": 2.86}}, {"eV_higher": 1.49, "net_spin_moment_mu_B": 1, "new_bonds_angstrom": {"Si17–C252": 1.79, "C34–C252": 1.43, "Si37–C252": 2.0, "Si43–C252": 1.78}, "broken_bonds_angstrom": {"Si17–C34": 2.55, "C34–Si43": 2.52}}, {"eV_higher": 1.56, "net_spin_moment_mu_B": 1, "new_bonds_angstrom": {"C34–C252": 1.41, "Si37–C252": 1.95, "Si49–C252": 1.72}, "broken_bonds_angstrom": {"C34–Si49": 2.86}}, {"eV_higher": 1.73, "net_spin_moment_mu_B": 1, "new_bonds_angstrom": {"Si35–C252": 1.72, "C36–C252": 1.4, "Si57–C252": 1.74}, "broken_bonds_angstrom": {"Si35–C36": 2.57, "C36–Si57": 2.6}}, {"eV_higher": 1.81, "net_spin_moment_mu_B": 1, "new_bonds_angstrom": {"Si37–C252": 1.76, "C50–C252": 1.4, "Si57–C252": 1.76}, "broken_bonds_angstrom": {"Si37–C50": 2.62, "C50–Si57": 2.58}}]}}, {"charge": "−2", "formation_energy_eV": {"HSE06": 9.98, "HISS": 10.88, "r²SCAN": 9.01}, "in_HSE06": {"net_spin_moment_mu_B": 0, "atoms": [{"atom": "C252", "bonds_angstrom": {"N4": 1.473, "Si13": 1.793, "Si25": 1.796, "Si3": 1.916}, "bond_angles_degrees": [59.8, 114.8, 116.1, 117.1, 117.2, 119.4], "iao_charge": -0.81}, {"atom": "N4", "bonds_angstrom": {"C252": 1.473, "Si3": 1.732, "Si191": 1.788}, "bond_angles_degrees": [73.0, 129.6, 150.2], "iao_charge": -0.85, "iao_charge_in_the_clean_stack": -1.07}, {"atom": "Si13", "bonds_angstrom": {"O226": 1.626, "C252": 1.793, "C14": 1.856, "C24": 1.866}, "bond_angles_degrees": [103.4, 105.5, 110.2, 110.3, 112.4, 115.0], "iao_charge": 1.31, "iao_charge_in_the_clean_stack": 1.4}, {"atom": "Si25", "bonds_angstrom": {"C252": 1.796, "C36": 1.885, "C18": 1.889, "C26": 1.891}, "bond_angles_degrees": [102.2, 109.4, 110.0, 110.3, 111.4, 113.4], "iao_charge": 1.05, "iao_charge_in_the_clean_stack": 1.17}], "new_bonds_angstrom": {"Si3–C252": 1.92, "N4–Si191": 1.79, "N4–C252": 1.47, "Si13–C252": 1.79, "Si25–C252": 1.8}, "broken_bonds_angstrom": {"N4–Si13": 2.76, "N4–Si25": 2.83}, "largest_move_of_a_host_atom_angstrom": {"within 5 Å": 1.41, "beyond": 0.38}, "localised_orbitals": [{"eV": 1.56, "spin": "both", "filling": 1.0, "share_on_the_near_atoms": 0.86, "largest_shares": {"C252": 0.33, "N4": 0.19, "Si3": 0.08}}, {"eV": 1.89, "spin": "both", "filling": 1.0, "share_on_the_near_atoms": 0.86, "largest_shares": {"N4": 0.45, "C252": 0.17}}], "included_correction_for_periodic_images_eV": 0.38, "near_atoms_angstrom": {"C252": [-0.04, -0.22, 0.06], "N4": [-0.67, -0.63, -1.21], "Si13": [1.6, 0.49, -0.11], "Si25": [-1.07, 0.41, 1.39], "Si3": [-0.2, -2.08, -0.37], "O226": [2.28, 0.01, -1.51], "O250": [-1.46, 1.83, -1.44], "C14": [1.66, 2.34, -0.14], "C24": [2.54, -0.24, 1.33], "C26": [-1.09, 2.3, 1.35], "Si191": [-1.81, 0.25, -2.25], "C36": [-0.17, -0.24, 2.92], "H163": [1.11, 2.63, -1.03], "C18": [-2.84, -0.25, 1.35], "C22": [-1.12, -2.77, 1.25], "Si45": [1.6, 0.38, 2.86], "Si27": [0.68, 2.94, 1.33]}}, "change of HSE06's formation energy in a cell of twice the area, eV": 0.06, "higher_forms_without_the_electronic_search": {"r²SCAN": [{"eV_higher": 1.33, "net_spin_moment_mu_B": 0, "new_bonds_angstrom": {"Si17–C252": 1.82, "C18–C252": 1.59, "Si25–C252": 1.85, "Si37–C252": 1.74}, "broken_bonds_angstrom": {"C18–Si37": 3.13}}, {"eV_higher": 1.92, "net_spin_moment_mu_B": 0, "new_bonds_angstrom": {"Si17–C252": 1.71, "C34–C252": 1.48, "Si37–C252": 1.9, "Si49–C252": 1.97}, "broken_bonds_angstrom": {"Si17–C34": 2.86}}, {"eV_higher": 2.11, "net_spin_moment_mu_B": 0, "new_bonds_angstrom": {"C34–C252": 1.46, "Si37–C252": 1.91, "Si43–C252": 1.96, "Si49–C252": 1.7}, "broken_bonds_angstrom": {"C34–Si49": 2.85, "Si37–C38": 2.29}}, {"eV_higher": 2.33, "net_spin_moment_mu_B": 0, "new_bonds_angstrom": {"Si37–C252": 1.73, "Si49–C252": 1.88, "C50–C252": 1.5, "Si57–C252": 1.87}, "broken_bonds_angstrom": {"Si37–C50": 2.87}}, {"eV_higher": 2.44, "net_spin_moment_mu_B": 0, "new_bonds_angstrom": {"Si25–C252": 1.73, "Si35–C252": 1.88, "C36–C252": 1.51, "Si57–C252": 1.84}, "broken_bonds_angstrom": {"Si25–C36": 2.86}}, {"eV_higher": 2.51, "net_spin_moment_mu_B": 0, "new_bonds_angstrom": {"Si35–C252": 1.86, "C36–C252": 1.5, "Si45–C252": 1.91, "Si57–C252": 1.72}, "broken_bonds_angstrom": {"C36–Si57": 2.89}}, {"eV_higher": 2.93, "net_spin_moment_mu_B": 0, "new_bonds_angstrom": {"Si17–C252": 1.72, "Si33–C252": 1.88, "C34–C252": 1.49, "Si49–C252": 1.87}, "broken_bonds_angstrom": {"Si17–C34": 2.87}}]}}], "to_add_to_HSE06's_formation_energies_eV": {"with C from 4H-SiC that is in equilibrium with the element Si": 0.55}, "charges_tried_and_not_held": {"r²SCAN": {"+3": "a hole lay in the stack's own filled states, wholly or in part"}}, "agreement_of_the_functionals": {"formation_energies_of_one_sign": "5 of 5"}, "run_times": ["r²SCAN relaxation in our DFT code, 62 runs (251 to 252 atoms): 35 to 1,133 s each on 16 vCPUs (AMD EPYC, AMD EPYC 9755, Intel Xeon, Intel Xeon 6975P-C).", "search of the defect's forms with the learned potential PET-MAD, 2 runs (252 atoms): 551 to 783 s each on 16 vCPUs (AMD EPYC).", "r²SCAN single point with a search for lower states in our DFT code, 7 runs (251 to 252 atoms): 76 to 373 s each on 16 vCPUs (AMD EPYC, Intel Xeon).", "r²SCAN rough single points on the proposed forms in our DFT code, 8 runs (252 atoms): 48 to 295 s each on 16 vCPUs (AMD EPYC, Intel Xeon).", "relaxations with a learned potential, and not DFT, 10 runs (252 atoms): 5 to 17 s each on one shared H100.", "HSE06 relaxation in our DFT code, 8 runs (251 to 252 atoms): 206 to 587 s each on 16 vCPUs (AMD EPYC, Intel Xeon).", "HSE06 single point with a search for lower states in our DFT code (251 atoms): 25 s on one H200.", "HSE06 single point with a search for lower states in our DFT code, 6 runs (252 atoms): 813 to 2,250 s each on 16 vCPUs (AMD EPYC, Intel Xeon).", "r²SCAN single point with a search for lower states in our DFT code, 4 runs (252 atoms): 11 to 17 s each on one H100.", "HSE06 single point with a search for lower states in our DFT code, 10 runs (252 atoms): 30 to 55 s each on one H100.", "HISS single point with a search for lower states in our DFT code (252 atoms): 1,068 s on 16 vCPUs (AMD EPYC).", "HISS single point with a search for lower states in our DFT code (251 atoms): 45 s on one H200.", "HISS single point with a search for lower states in our DFT code, 4 runs (252 atoms): 47 to 61 s each on one H100.", "TASK single point with a search for lower states in our DFT code, 2 runs (251 to 252 atoms): 71 to 97 s each on 16 vCPUs (AMD EPYC).", "TASK single point with a search for lower states in our DFT code, 4 runs (252 atoms): 11 to 28 s each on one H100.", "r²SCAN relaxation in our DFT code (251 atoms): 13 s on one H100.", "HSE06 relaxation in our DFT code (502 atoms): 31 s on one H200.", "HSE06 relaxation in our DFT code, 5 runs (503 atoms): 29 to 70 s each on one H100."]}